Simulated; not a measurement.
{"formula": "Tl3Y2ScTe6", "space_group": "C2/m", "property": "refractive index and optical absorption", "method": {"name": "r²SCAN+rVV10 by independent particles, moved to HSE06's gap, without excitons, local fields, phonons or spin–orbit coupling", "program": "dft", "known_error": "In our tests on 54 crystals with direct gaps over 1.2 eV, it missed the refractive index measured below the gap by 3% on average, while Abbe numbers were about a quarter too high, and absorption near the edge was often only half the measured."}, "notes": ["If p, d or f levels of Tl and Te form a band edge, spin–orbit coupling mixes them, which can brighten a weak or forbidden transition, though not one that parity forbids, and can shrink the spread between polarisations.", "Coordinates of k are in the reciprocal axes of the conventional cell.", "The remaining notes are on the crystal's structure and ground state.", "Without spin–orbit coupling, a narrow gap in r²SCAN+rVV10 of a compound of Sb, Te, Hg or Tl can be too wide as well as too narrow.", "With spin–orbit coupling a gap in r²SCAN+rVV10 is usually too narrow, so it needn't be nearer the real one than the gap without."], "caution": "Some of these results are doubtful; see the notes after them.", "values": {"refractive_index_at_long_wavelengths": 3.03, "electronic_permittivity": 9.19, "refractive_index_at_589_nm": 3.57, "refractive_index_at_589_nm_by_polarisation": {"along b": 3.54, "along a": 3.54, "perpendicular to the ab plane": 3.62}, "birefringence_at_long_wavelengths": 0.096, "birefringence_at_589_nm": 0.08, "abbe_number": null, "onset_of_direct_absorption_at_1_per_μm_eV": 2.04, "onset_above_band_gap_eV": 1.2, "onset_of_direct_absorption_at_10_per_μm_eV": 2.51, "direct_absorption_at_589_nm_per_μm": 1.2, "efficiency_of_an_ideal_solar_cell_0.5_μm_thick_by_direct_absorption_percent": 8.4}, "structure": {"cell": {"a": 7.544, "b": 13.057, "c": 8.451, "beta": 107.3}, "sites": [["Tl", "2a", 0, 0, 0], ["Tl", "4g", 0, 0.3286, 0], ["Y", "4h", 0, 0.166, 0.5], ["Sc", "2d", 0, 0.5, 0.5], ["Te", "4i", 0.2499, 0, 0.7148], ["Te", "8j", 0.2309, 0.3392, 0.7106]], "relaxed_in": "r²SCAN+rVV10", "starting_structure": "a calculated one from the Alexandria database"}, "ground_state": {"method": "r²SCAN+rVV10", "program": "dft", "energy_above_hull_meV_per_atom": 5, "magnetic_order": "none"}, "notes_on_the_results": {"notes": ["Every transition is moved up by 0.39 eV, which makes the least direct gap 1.40 eV, as in HSE06. The band gap in HSE06 is 0.84 eV, and without phonons nothing is absorbed between the two.", "The transition across r²SCAN+rVV10's least direct gap, at the zone-boundary point k = (0, 0, 0.5), is weak: its Kane energy 2|p|²/m is 0.02 eV, as a mean over polarisations. The first transition at that point whose mean Kane energy is 1 eV or more lies 1.02 eV higher.", "Direct absorption that is under 1 per μm, but can still matter in a thick piece, begins at the least direct gap of 1.40 eV.", "Some polarisation reaches 1 per μm at 1.79 eV, and at 2.22 eV all of them do, a spread of 0.43 eV. The first polarisation lies at 27° from c and the last along b, 90° apart.", "Up to 8 eV, the mean ε₂, smoothed by 0.1 eV, has a peak of 19 at 4.2 eV.", "Light of 589 nm lies above the direct gap, so the index there is the real part of a complex one, which we haven't tested and which can change fast with the wavelength. The mean index rises by 0.6717 from 656 to 486 nm, for an Abbe number of 3.8, which doesn't count, since the crystal absorbs at or near those wavelengths.", "Sunlight (AM1.5G) offers 52.4 mA/cm² above the band gap of 0.84 eV, of which a film 500 nm thick on a mirror, with no reflection at its front, absorbs 17.3 by direct transitions. With only the radiative loss of a perfect absorber with that gap, a film's efficiency would be 8.4%. With so indirect a gap a real film also absorbs with a phonon's help, as silicon does, and could be far more efficient.", "Spin–orbit coupling, which is left out, narrows the least direct gap by 0.27 eV, and may move the onsets by as much. The absorption at 589 nm could then be much stronger. A solar cell's efficiency could be far from this one.", "The onsets share the error of HSE06's gap. In our tests on 27 semiconductors to which it gave under 1 eV, HSE06 missed the measured gap by 0.2 eV on average."]}, "run_times": {"this_property": ["HSE06 single point with band energies (12 atoms, 36 k-points, bands at 5 k-points): 43 s on 16 vCPUs (Intel Xeon).", "r²SCAN+rVV10 single point with independent-particle optics (12 atoms, 100 k-points, 168 bands, k·p interpolation between the k-points): 67 s on 16 vCPUs (Intel Xeon).", "r²SCAN+rVV10 single point with independent-particle optics (12 atoms, 100 k-points, 1 k-point for the optics, 35 empty bands): 14 s on 16 vCPUs (AMD EPYC).", "Together these used 33 vCPU-minutes."]}}